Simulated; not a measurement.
{"formula": "CaSi3", "space_group": "I4/mmm", "property": "surface energy and work function", "of": {"face": "(0 0 1)", "termination": "half a plane of Ca, with Ca at 0.83 Å beneath it as cut"}, "method": {"name": "r²SCAN on a slab", "program": "dft", "known_error": "In our r²SCAN tests, work functions were 0.2 eV too low on average and up to 0.7 (37 faces of 16 crystals), and five elements' mean surface energies within 21% of measurement; compounds' are untested."}, "notes": ["The surface stress is rough: in our test on one face of a metal, it went from 0.8 to 1.9 N/m with the mesh and the thickness.", "The cut leaves half of one plane on each side, and a face that ends in a whole plane can have very different values.", "The cut breaks 38.4 Ca–Si (3.09 to 3.15 Å) and 7.7 Ca–Ca (3.70 Å) bonds per nm², for the two new faces together.", "The slab is bare and stoichiometric. A learned potential (PET-OMat) chose its cut and starting positions, from which r²SCAN relaxed it. A reconstruction may have been missed, and no other thickness was tried."], "values": {"surface_energy_J_per_m2": 0.89, "work_function_eV": 2.32, "tensile_surface_stress_averaged_over_directions_N_per_m": 0.4, "outer_atoms_move_out_from_slab_middle_A": {"Ca": -0.25}}, "structure": {"cell": {"a": 7.215, "c": 11.397}, "sites": [["Ca", "4d", 0, 0.5, 0.25], ["Ca", "4e", 0, 0, 0.177], ["Si", "8i", 0.3353, 0, 0], ["Si", "16m", 0.188, 0.188, 0.3959]], "relaxed_in": "r²SCAN", "starting_structure": "a calculated one from the Materials Project", "slab": {"atoms": 32, "thickness_A": 11.4, "surface_cell": {"a": 7.21, "b": 7.21, "gamma": 90.0}}}, "ground_state": {"method": "r²SCAN", "program": "dft", "energy_above_hull_meV_per_atom": 163, "magnetic_order": "none"}, "notes_on_the_results": {"notes": ["Another cut of this face gives 0.91 J/m², as the mean of its two sides."]}, "run_times": {"this_property": ["The learned potential PET-OMat, first guess at the structure, which DFT may not use (16 atoms): 8 s on 4 vCPUs (AMD EPYC).", "The learned potential PET-OMat, screening and relaxations of candidate slabs, 3 runs (at most 112 atoms): from 36 s (1 face) to 4.4 min (12 faces) on 16 vCPUs (AMD EPYC), summing to 5.7 min.", "r²SCAN relaxation in a fixed cell, 5 runs (cell with vacuum): from 32 s (32 atoms, 25 k-points, 5 steps) to 60 s (64 atoms, 15 k-points, 6 steps) on 16 vCPUs (Intel Xeon), summing to 3.8 min.", "r²SCAN single point, 9 runs: from 26 s (32 atoms, 64 k-points, cell with vacuum) to 1.9 min (32 atoms, 440 k-points) on 16 vCPUs (Intel Xeon), summing to 8.4 min.", "Together these used 4.8 vCPU-hours.", "These runs were for 5 cuts of its faces together."]}}